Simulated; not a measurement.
{"material": "amorphous Hf₅₉La₃₂Sr₉ oxide", "nominal_atomic_percent": {"Hf": 21.45, "La": 11.64, "O": 63.64, "Sr": 3.27}, "how_its_cells_were_made": "The learned potential PET-MAD-S 1.6 cooled 6 melts of about 103 atoms (starting temperature 4400 to 4500 K) at 97 to 300 K/ps, with its pressure corrected to DFT's, to 45% of their starting temperature, and then to 300 K in a few ps. VASP, in r²SCAN+rVV10 without spin, then relaxed each glass's atoms and volume at 0 K. Springs kept the hot anions from pairing. So fast a quench leaves more disorder than a real glass has, and the composition may really crystallise or unmix.", "cells": 6, "density": {"method": "The volume that VASP's r²SCAN+rVV10 gave after the learned potential's quench.", "known_error": "It was 4% from the measured density (root mean square) in 45 oxide glasses and dense films.", "g_per_cm3": 7.8}, "thermal_conductivity": {"method": "Calculated by the harmonic theory of Allen and Feldman, in r²SCAN+rVV10 without spin, by our plane-wave PAW DFT code. That relaxed each cell's atoms again at its volume, to 0.003 eV/Å, and found its force constants by perturbation theory, at 500 eV and Γ. They were interpolated to 4×4×4 wavevectors, with the long-ranged forces of the Born charges. A mode's diffusivity sums its couplings to the others by the heat flux, and we gave that sum's delta function a Gaussian's standard deviation of 0.9 to 0.95 meV, which is four spacings of the lower half of the modes. The modes have Bose–Einstein statistics, and the structure is frozen at every temperature. Anharmonicity, the long free paths of sound waves, any electrons' heat and a film's interfaces are left out.", "known_error": "It usually reads low, and it failed its check on films. For about 55 bulk oxide glasses at room temperature, it gave a median 0.8 of the measured value, and 0.65 to 1.1 for eight in ten. About a quarter of those were measured as diffusivities, which we multiplied by our own heat capacities. For 19 oxide and nitride films the median was 0.8 too, but that range was 0.5 to 1.6, and it predicted the changes between one laboratory's films no better than assuming none. In–Zn and In–Ga–Zn oxides read 0.45 to 0.75, and no oxide of Hf or Zr could be checked. Other temperatures are nearly unchecked, and the cold values can be much lower still, as Si₃N₄'s was at 100 K.", "numerical_tests": "In tests on three to fourteen oxide cells each, other k-points, a higher cutoff or HSE06 moved the value at 300 K by under 2%. Twice the atoms moved Al₂O₃'s by 2%, and SiO₂'s by −1 ± 8%. VASP's force constants, with our own sum, agreed within 3% in two cells.", "cautions": ["Some of these results are doubtful; see the notes after them."], "at_300_k_w_per_m_k": 0.741, "its_standard_error_over_the_cells": 0.007, "by_cell_at_300_k_w_per_m_k": {"1": 0.739, "2": 0.721, "3": 0.728, "4": 0.733, "5": 0.76, "6": 0.766}, "thermal_diffusivity_at_300_k_mm2_per_s": 0.323, "by_temperature_w_per_m_k": {"100 K": 0.401, "150 K": 0.535, "200 K": 0.63, "250 K": 0.696, "300 K": 0.741, "400 K": 0.796, "500 K": 0.826, "600 K": 0.843}, "notes_on_the_results": {"cautions": ["In cell 5, the Bragg reflections are near or over our limit for a glass, so there may be some crystalline order.", "In cell 5, some interpolated modes away from Γ are imaginary, and are left out."]}}, "minimum_thermal_conductivity": {"method": "Cahill and Pohl's formula, for comparison, with the speeds of sound from Voigt's averages of VASP's r²SCAN+rVV10 elastic constants. For those a learned potential proposed how the ions follow a strain.", "known_error": "For about 75 oxides and nitrides, the value at 300 K was a median 1.0 times the measured one, and 0.7 to 1.6 for eight in ten. Such cells' Young's moduli average about a fifth under the measured ones, so the speeds are probably a tenth low.", "longitudinal_and_transverse_speeds_km_per_s": [4.41, 2.3], "at_300_k_w_per_m_k": 0.78, "at_high_temperature_w_per_m_k": 0.85}, "thermodynamics": {"method": "Our harmonic sums over the same r²SCAN+rVV10 modes of our DFT code, at constant volume.", "known_error": "They weren't checked against measurements. They leave out anharmonicity, expansion, the glass transition and the configurational entropy.", "heat_capacity_j_per_g_k": {"100 K": 0.138, "150 K": 0.196, "200 K": 0.24, "250 K": 0.272, "300 K": 0.294, "400 K": 0.322, "500 K": 0.337, "600 K": 0.346}, "vibrational_entropy_at_300_k_j_per_k_and_mole_of_atoms": 23.0, "zero_point_energy_mev_per_atom": 60.0}, "vibrations": {"method": "Our sums over the same harmonic r²SCAN+rVV10 modes and Allen–Feldman diffusivities of our DFT code, with the cells pooled. A participation ratio is 1 where all atoms share a mode's energy equally.", "known_error": "They weren't checked against measurements. In four cells of various glasses, VASP's wavenumbers agreed within about 5 cm⁻¹ (root mean square). So small a cell describes the lowest band poorly, and overstates a localised mode's participation ratio.", "columns": ["per cent of the modes", "their mean diffusivity in mm²/s", "per cent of the conductivity at 300 K", "their mean participation ratio at Γ", "per cent of the infrared intensity at Γ, by the Born charges of every cell"], "by_wavenumber_per_cm": {"0 to 50": [2.7, 0.67, 7.1, 0.18, 0.3], "50 to 100": [10.4, 0.444, 17.7, 0.26, 1.2], "100 to 150": [12.0, 0.379, 17.2, 0.29, 2.9], "150 to 200": [10.0, 0.306, 11.2, 0.34, 4.4], "200 to 250": [8.6, 0.233, 7.1, 0.36, 7.2], "250 to 300": [7.3, 0.258, 6.4, 0.33, 16.4], "300 to 350": [7.1, 0.299, 6.8, 0.31, 18.1], "350 to 400": [7.3, 0.304, 6.6, 0.32, 14.5], "400 to 450": [6.8, 0.288, 5.4, 0.31, 9.8], "450 to 500": [6.2, 0.286, 4.5, 0.27, 7.1], "500 to 550": [6.0, 0.274, 3.9, 0.27, 7.3], "550 to 600": [5.2, 0.274, 3.0, 0.26, 4.4], "600 to 650": [3.2, 0.252, 1.5, 0.22, 2.8], "650 to 700": [2.7, 0.189, 0.9, 0.2, 1.2], "700 to 750": [2.6, 0.124, 0.5, 0.15, 1.2], "750 to 800": [1.7, 0.049, 0.1, 0.07, 0.8], "800 to 850": [0.3, 0.015, 0.0, 0.03, 0.3]}}, "dielectric_response": {"method": "Perturbation theory in r²SCAN+rVV10 by our DFT code, on a shifted 2×2×2 mesh, with the ions' part from the harmonic modes at Γ. One soft mode can dominate that part in a cell, so these are medians over every cell.", "known_error": "These weren't themselves checked against measurements. In 356 oxide cells both constants were a median 2% above those of a method in VASP, whose static constant erred by about 25% against measured oxides. That one was 1.6 to 1.8 times too high for five of nine films with much La or Zr, and only 0.4 to 0.6 of the four highest measured constants, those of Nb₂O₅, SrTa₂O₆, LaLuO₃ and a bismuth borate.", "electronic_dielectric_constant": 4.13, "static_dielectric_constant": 20.7, "mean_born_charges_e": {"Hf": 4.76, "La": 4.19, "O": -2.5, "Sr": 2.57}}, "notes_on_the_results": {"remarks": ["1 of the 6 melts showed Bragg peaks at first, and ended amorphous only when cooled again, faster."]}, "run_times": ["r²SCAN+rVV10 relaxation, perturbation theory with a field and Allen–Feldman sums in our DFT code, 6 runs (102 to 104 atoms): 874 to 1,005 s each on 16 vCPUs (AMD EPYC)."]}